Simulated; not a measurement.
{"formula": "KLiNpBr6", "space_group": "P-31c", "property": "relaxed structure and formation energy", "method": {"name": "r²SCAN+rVV10", "program": "dft", "known_error": "On compounds of Pa to Cm in our tests, with or without rVV10, it missed over 50 measured formation enthalpies by 0.07 to 0.08 eV per atom and 147 volumes by 2.2% on average."}, "notes": ["A learned potential took the relaxation's first steps, and DFT finished it. No distortion of lower symmetry was looked for, except any that an order of spins or orbitals brings, so the crystal may be unstable against one.", "The values with spin–orbit coupling rest on a further run, with no atom moved and the spins started along c. All the others leave it out. With Pa to Cm we haven't tested the coupling's effect on the formation energy against measurement, and it can differ much between functionals and between programs.", "The hull is built from a list of measured and predicted phases of these elements, in the same method. Most of those were relaxed by a learned potential and then loosely by DFT, which in a few left the potential's cell as it was.", "In our tests the cohesive energies of Th to Cm missed by up to 1 eV per atom.", "The formation energy is relative to bcc K, bcc Li, α-Np and solid Br₂.", "Our list of phases has no other structure of this formula, so none was compared.", "A partly filled 5f shell has several states in r²SCAN, and a calculation can end in one that is up to 0.1 eV per atom above the lowest, with another gap and another ranking of the magnetic orders.", "The moments on neptunium are the spins alone, without the orbital moment, which opposes the spin and is usually as large or larger. The real moments on neptunium, and their order, may be quite different, or they may vanish.", "Neptunium has no stable isotope, so this crystal is radioactive.", "Its gap is called direct or indirect in the zone of the magnetic cell, which is twice as large as the crystal's primitive cell and folds its bands. r²SCAN puts the filled 5f levels of neptunium too high and the empty ones too low, so the real gap may be much wider than r²SCAN's, as it was by 1.5 to 2 eV in our tests of three dioxides.", "With spin–orbit coupling a gap in r²SCAN+rVV10 is usually too narrow, so it needn't be nearer the real one than the gap without.", "r²SCAN+rVV10 can choose the wrong magnetic order, or give one to a crystal that really has none."], "caution": "Some of these results are doubtful; see the notes after them.", "structure": {"cell": {"a": 7.083, "c": 13.866}, "sites": [["K", "2b", 0, 0, 0], ["Li", "2c", "1/3", "2/3", 0.25], ["Np", "2d", "2/3", "1/3", 0.25], ["Br", "12i", -0.0029, 0.3661, 0.6355]], "relaxed_in": "r²SCAN+rVV10", "before_relaxation": {"source": "a calculated one from the Alexandria database", "space_group": "P-31c", "cell": {"a": 7.191, "c": 14.667}, "sites": [["K", "2b", 0, 0, 0], ["Li", "2c", "1/3", "2/3", 0.25], ["Np", "2d", "2/3", "1/3", 0.25], ["Br", "12i", 0.001, 0.3669, 0.6415]]}}, "values": {"formation_energy_eV_per_atom": -1.749, "energy_above_hull_meV_per_atom": 23, "cohesive_energy_eV_per_atom": 3.57, "band_gap_eV": 1.73, "gap_is_direct": false, "least_direct_gap_eV": 1.76, "density_g_per_cm3": 4.2, "volume_Å3_per_atom": 33.47, "magnetic_order": "antiferromagnetic", "kind_of_order_is_decided_in_this_method": false, "net_moment_μB_per_formula_unit": 0.0, "formation_energy_with_spin_orbit_eV_per_atom": -1.744, "band_gap_with_spin_orbit_eV": 1.54, "dimensions_of_bonding": 3, "is_polar": false, "nearest_neighbours_Å": {"Li–Br": 2.74, "Np–Br": 2.77, "K–Br": 3.21}, "neighbours": {"K": "6 Br at 3.21 Å [KBr₆ octahedron]", "Li": "6 Br at 2.74 Å [LiBr₆ octahedron, angles 85 to 96°]", "Np": "6 Br at 2.77 Å [NpBr₆ octahedron, angles 84 to 96°]", "Br": "1 Li at 2.74 Å, 1 Np at 2.77 Å and 1 K at 3.21 Å"}, "lowest_mixture_of_other_formulas": [{"formula": "K2NpBr6", "space_group": "P2_1/c", "share_of_atoms": 0.5, "formation_energy_eV_per_atom": -1.847, "structure_is_from": "Alexandria"}, {"formula": "Li2NpBr6", "space_group": "P-31c", "share_of_atoms": 0.5, "formation_energy_eV_per_atom": -1.696, "structure_is_by_analogy": true}], "energy_above_that_mixture_meV_per_atom": 23}, "notes_on_the_results": {"notes": ["Through its 6 Br, Li shares edges with 3 Np. Through its 6 Br, Np shares edges with 3 Li. That count leaves out K.", "The magnetic order is undecided, since the states that were compared may fill their orbitals differently.", "Its band edges weren't searched for again with spin–orbit coupling, so its gap with that may be too wide."]}, "run_times": {"relaxation_and_ground_state": ["The learned potential PET-OMat, first guess at the structure, which DFT may not use (18 atoms): 7 s on 4 vCPUs (Intel Xeon).", "r²SCAN+rVV10 single point, 13 runs (spin-polarised): from 26 s (18 atoms, 32 k-points, light settings) to 15 min (36 atoms, 40 k-points) on 16 vCPUs (Intel Xeon), summing to 29 min.", "r²SCAN+rVV10 relaxation, 3 runs (spin-polarised): from 3.6 min (18 atoms, 196 k-points, 6 steps) to 7.6 min (36 atoms, 12 k-points, 4 steps) on 16 vCPUs (Intel Xeon), summing to 18 min.", "r²SCAN+rVV10 single point with band energies, 3 runs (36 atoms, spin-polarised): from 8.5 min (9 k-points, bands at 10 k-points) to 33 min (40 k-points, bands at 46 k-points) on 16 vCPUs, summing to 51 min.", "r²SCAN+rVV10+SOC single point with band energies (36 atoms, 9 k-points, bands at 10 k-points): 19 min on 16 vCPUs (Intel Xeon).", "Together these used 31 vCPU-hours."]}}